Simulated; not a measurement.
{"series": "Capture at the levels of F_C in diamond", "what_changes": "the charge", "about": "These values are gathered from the members' own records, and the series may have further members that aren't given here. A pair of members is compared in the methods that have both. The methods disagree on it if two put it in opposite orders, each by more than any stated margin, and it's otherwise too close to tell if one is within that margin. Signs are counted likewise. A percentage is null where the mean size is within the margin. Agreement between methods doesn't show that they're right.", "quantities": [{"quantity": "the level above the valence band, in eV", "methods_and_checks": ["DFT, in supercells of 120 to 224 sites, with the screened hybrid HSE06, r²SCAN with 1/ε∞ of exact exchange (DD-r²SCAN), the middle-range hybrid HISS and plain r²SCAN. Each has its own band edges and its own curves, along the line between the two charges' minima. A small v is a vacancy. HSE06's levels passed their lab check, missing 55 measured ones, mostly in Si, Ge and GaN, by 0.13 eV on average (10% of the gap), while HISS's and r²SCAN's failed it. HSE06's differences within a host missed by 0.14 eV, nearly their own mean size, its only three in oxides were about 0.4 eV too shallow, and no gate oxide or silicon nitride was checked."], "members": [{"member": "(+2/+1)", "note": "Its own record has further notes. It's outside the gap in r²SCAN.", "HSE06": 0.2, "DD-r²SCAN": 0.2, "HISS": 0.27, "r²SCAN": -0.23}, {"member": "(+1/0)", "note": "Its own record has further notes.", "HSE06": 1.24, "DD-r²SCAN": 1.17, "HISS": 1.33, "r²SCAN": 0.84}, {"member": "(0/-1)", "note": "Its own record has further notes.", "HSE06": 3.49, "DD-r²SCAN": 3.79, "HISS": 4.19, "r²SCAN": 2.96}, {"member": "(-1/-2)", "note": "It's outside the gap in r²SCAN.", "HSE06": 5.15, "DD-r²SCAN": 5.3, "HISS": 5.6, "r²SCAN": 4.57}], "agreement": {"margin": 0.03, "all methods": {"on_each_member's_sign": {"agree": 3, "disagree": 1}, "on_each_pair's_order": {"agree": 6, "disagree": 0}}, "DD-r²SCAN against HSE06": {"on_each_member's_sign": {"agree": 4, "disagree": 0}, "on_each_pair's_order": {"agree": 6, "disagree": 0}, "mean_difference": 0.095, "mean_absolute_difference_as_percent_of_the_mean_size": 5.2, "mean_absolute_difference_in_changes_between_members_as_percent_of_their_mean_size": 7.4}, "HISS against HSE06": {"on_each_member's_sign": {"agree": 4, "disagree": 0}, "on_each_pair's_order": {"agree": 6, "disagree": 0}, "mean_difference": 0.327, "mean_absolute_difference_as_percent_of_the_mean_size": 13.0, "mean_absolute_difference_in_changes_between_members_as_percent_of_their_mean_size": 13.2}, "r²SCAN against HSE06": {"on_each_member's_sign": {"agree": 3, "disagree": 1}, "on_each_pair's_order": {"agree": 6, "disagree": 0}, "mean_difference": -0.485, "mean_absolute_difference_as_percent_of_the_mean_size": 19.2, "mean_absolute_difference_in_changes_between_members_as_percent_of_their_mean_size": 3.7}}}, {"quantity": "the mean of the two charges' relaxation energies, in eV", "methods_and_checks": ["DFT, in supercells of 120 to 224 sites, with the screened hybrid HSE06, r²SCAN with 1/ε∞ of exact exchange (DD-r²SCAN), the middle-range hybrid HISS and plain r²SCAN. Each has its own band edges and its own curves, along the line between the two charges' minima. A small v is a vacancy. These missed their lab check: 20 in HSE06, mostly in GaN, were too large by 0.17 eV on average (53% of their mean), as an offset and not a factor, though changes within a host were good to 28%."], "members": [{"member": "(+2/+1)", "note": "Its own record has further notes.", "HSE06": 0.16, "DD-r²SCAN": 0.19, "HISS": 0.28, "r²SCAN": 0.12}, {"member": "(+1/0)", "note": "Its own record has further notes.", "HSE06": 0.2, "DD-r²SCAN": 0.26, "HISS": 0.62, "r²SCAN": 0.13}, {"member": "(0/-1)", "note": "Its own record has further notes.", "HSE06": 0.08, "DD-r²SCAN": 0.08, "HISS": 0.1, "r²SCAN": 0.07}, {"member": "(-1/-2)", "HSE06": 0.11, "DD-r²SCAN": 0.13, "HISS": 0.16, "r²SCAN": 0.09}], "agreement": {"margin": 0.03, "all methods": {"on_each_member's_sign": {"agree": 4, "disagree": 0}, "on_each_pair's_order": {"agree": 3, "disagree": 0, "too_close_to_tell": 3}}, "DD-r²SCAN against HSE06": {"on_each_member's_sign": {"agree": 4, "disagree": 0}, "on_each_pair's_order": {"agree": 5, "disagree": 0, "too_close_to_tell": 1}, "mean_difference": 0.0275, "mean_absolute_difference_as_percent_of_the_mean_size": 20.0, "mean_absolute_difference_in_changes_between_members_as_percent_of_their_mean_size": 46.3}, "HISS against HSE06": {"on_each_member's_sign": {"agree": 4, "disagree": 0}, "on_each_pair's_order": {"agree": 5, "disagree": 0, "too_close_to_tell": 1}, "mean_difference": 0.152, "mean_absolute_difference_as_percent_of_the_mean_size": 110.9, "mean_absolute_difference_in_changes_between_members_as_percent_of_their_mean_size": 309.8}, "r²SCAN against HSE06": {"on_each_member's_sign": {"agree": 4, "disagree": 0}, "on_each_pair's_order": {"agree": 3, "disagree": 0, "too_close_to_tell": 3}, "mean_difference": -0.035, "mean_absolute_difference_as_percent_of_the_mean_size": 25.5, "mean_absolute_difference_in_changes_between_members_as_percent_of_their_mean_size": 48.8}}}]}